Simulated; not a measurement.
{"formula": "La3Ge3Br2", "space_group": "C2/m", "property": "relaxed structure and formation energy", "method": {"name": "r²SCAN+rVV10", "program": "dft", "known_error": "On compounds with a large volume per atom in our tests, it missed measured formation enthalpies by 0.06 eV per atom and volumes by 1.7% on average. Its competing phases and elements may have used any of our builds. Put on one zero, their energies agreed within 0.13 meV per atom in nine of ten, but about one magnetic run in fifty ended in another state."}, "notes": ["A learned potential took the relaxation's first steps, and DFT finished it. No distortion of lower symmetry was looked for, except any that an order of spins or orbitals brings, so the crystal may be unstable against one.", "The hull is built from a list of measured and predicted phases of these elements, in the same method. Most of those were relaxed by a learned potential and then loosely by DFT, which in a few left the potential's cell as it was.", "The states at the Fermi level are averaged over about 0.1 eV.", "A label such as La1 counts that element's sites, in the structure's order.", "The formation energy is relative to double hcp La, diamond Ge and solid Br₂.", "Our list of phases has no other structure of this formula, so none was compared."], "structure": {"cell": {"a": 18.658, "b": 4.337, "c": 10.878, "beta": 98.07}, "sites": [["La", "4i", 0.0312, 0, 0.3307], ["La", "4i", 0.1125, 0, 0.9888], ["La", "4i", 0.1771, 0, 0.6467], ["Ge", "4i", 0.4076, 0, 0.2199], ["Ge", "4i", 0.4323, 0, 0.4552], ["Ge", "4i", 0.4769, 0, 0.8843], ["Br", "4i", 0.2008, 0, 0.3692], ["Br", "4i", 0.2753, 0, 0.8913]], "relaxed_in": "r²SCAN+rVV10", "before_relaxation": {"source": "a measured one from the Crystallography Open Database", "space_group": "C2/m", "cell": {"a": 18.622, "b": 4.326, "c": 10.897, "beta": 98}, "sites": [["La", "4i", 0.0308, 0, 0.3307], ["La", "4i", 0.1123, 0, 0.9889], ["La", "4i", 0.1777, 0, 0.6468], ["Ge", "4i", 0.407, 0, 0.2196], ["Ge", "4i", 0.4322, 0, 0.4559], ["Ge", "4i", 0.4767, 0, 0.8838], ["Br", "4i", 0.2004, 0, 0.3697], ["Br", "4i", 0.2753, 0, 0.8913]]}}, "values": {"formation_energy_eV_per_atom": -1.434, "energy_above_hull_meV_per_atom": 0, "cohesive_energy_eV_per_atom": 4.91, "band_gap_eV": 0.0, "states_at_fermi_level_per_eV_per_atom": 0.27, "unenhanced_sommerfeld_coefficient_mJ_per_K2_per_mol_of_atoms": 0.63, "density_g_per_cm3": 6.05, "volume_Å3_per_atom": 27.24, "magnetic_order": "none", "dimensions_of_bonding": 3, "is_polar": false, "nearest_neighbours_Å": {"Ge–Ge": 2.54, "La–Br": 3.01, "La–Ge": 3.08}, "neighbours": {"La1": "1 Br at 3.13 Å, 8 Ge at 3.18 to 3.27 Å and 4 La (1 at 3.93, 1 at 4.02 and 2 at 4.08 Å)", "La2": "6 Ge (2 at 3.12, 2 at 3.17 and 2 at 3.40 Å) and 3 Br (2 at 3.17 and 1 at 3.35 Å)", "La3": "4 Br (1 at 3.01, 1 at 3.11 and 2 at 3.17 Å), 4 Ge (2 at 3.08 and 2 at 3.15 Å) and 1 La at 3.93 Å", "Ge1, Ge2 and Ge3": "2 Ge at 2.54 to 2.58 Å (104 to 114° apart) and 6 La at 3.08 to 3.40 Å", "Br1": "4 La (1 at 3.11, 1 at 3.13 and 2 at 3.17 Å)", "Br2": "4 La (1 at 3.01, 2 at 3.17 and 1 at 3.35 Å)"}, "lowest_mixture_of_other_formulas": [{"formula": "La3Ge5", "space_group": "Fdd2", "share_of_atoms": 0.455, "formation_energy_eV_per_atom": -0.875, "structure_is_from": "the Materials Project"}, {"formula": "La2GeBr2", "space_group": "P-3m1", "share_of_atoms": 0.455, "formation_energy_eV_per_atom": -1.736, "structure_is_by_analogy": true}, {"formula": "LaBr3", "space_group": "P6_3/m", "share_of_atoms": 0.091, "formation_energy_eV_per_atom": -2.301, "structure_is_from": "the Materials Project"}], "energy_above_that_mixture_meV_per_atom": -38}, "measured": ["Measured at an unlisted temperature: a = 18.622 Å, b = 4.326 Å, c = 10.897 Å and β = 98.00° (Mattausch et al., Zeitschrift für anorganische und allgemeine Chemie 631, 302, 2005; COD 1535103). The relaxed volume is 0.3% larger. In the measured cell, the relaxed fractional coordinates put every atom within 0.02 Å of its measured place.", "Measured: volume 27.17 Å³/atom (diffraction)."], "notes_on_the_results": {"notes": ["Through its 1 Br, La1 shares corners with 3 La (La–Br–La 81 to 136°). Through its 3 Br, La2 shares edges with 2 La, and corners with 5 La (La–Br–La 79 to 130°). Through its 4 Br, La3 shares edges with 2 La, and corners with 8 La (La–Br–La 79 to 136°). That count leaves out Ge.", "The relaxed crystal is itself among the listed phases, one from the Materials Project, and the Materials Project or the COD lists a sample in its space group.", "No lower state came from starting with parallel spins.", "Its electrons could fill whole bands, but these overlap the next by at least 1.10 eV."]}, "run_times": {"relaxation_and_ground_state": ["r²SCAN+rVV10 single point, 5 runs (16 atoms): from 10 s (80 k-points, light settings) to 21 s (240 k-points) on 16 vCPUs (AMD EPYC), summing to 73 s.", "r²SCAN+rVV10 relaxation (16 atoms, 108 k-points, 6 steps): 40 s on 16 vCPUs (AMD EPYC).", "r²SCAN+rVV10 single point with band energies (16 atoms, 108 k-points, bands at 168 k-points): 44 s on 16 vCPUs (AMD EPYC).", "Together these used 42 vCPU-minutes."]}}